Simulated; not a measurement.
{"material": "amorphous Ge₀.₆Si₀.₄O₂ on InGaP₂", "family": "amorphous insulators on silicon, germanium and other cubic channels", "design": {"channel": "InGaP2", "host": "Ge", "guest": "Si", "share": 0.4, "nitrogen": 0}, "what": "one cell of amorphous Ge₀.₆Si₀.₄O₂", "formula": "Ge23O76Si15", "method": "Quenched from the melt with the learned potential PET-MAD, which also gave the vibrations, and relaxed with its cell in r²SCAN (our DFT code). The gap with vibrations is from one snapshot, so its difference from the gap at rest is noisy. A gap is at Γ. It passes over one filled level for every 20 anions, and up to as many empty ones that are spread over fewer than ten atoms. The optical permittivity is from r²SCAN in VASP.", "check_against_measurements": {"summary": "This method failed its check, against internal photoemission from one group on 12 channels and photoemission from seven groups on silicon. Between channels, a change in the insulator's conduction edge over the channel's valence edge was 0.68 eV off (root mean square), where 0.5 was allowed and predicting no change gives 0.70. A change of insulator was 0.69 eV off for electrons, against 0.64, and 0.87 for holes, against 0.92. Without silica, both were about twice as far off as predicting no change. Against internal photoemission, the conduction edges of insulators other than silica lay 0.5 eV too low on silicon, on average, and 0.5 eV too high on germanium. Barriers for holes were 0.7 eV too high on average, and Al₂O₃'s and HfO₂'s on silicon 0.9 to 2.3 eV too high. Nine of the alloy channels weren't compared, SiGe among them. The channel's gap, which the barrier for electrons subtracts, is unchecked, as are the density, the permittivity and the bonds.", "properties": {}}, "caveats": ["By our own rule, a cell is partly crystallised if its cations' strongest Bragg peak is over half a perfect crystal's. Glassy ones have 0.15 to 0.4 of it, and some lie between.", "The hybrid's gaps of these glasses can miss those of real films by about 2 eV either way. Silica's is 9.9 eV against a measured 8.9 (Afanas'ev and Stesmans, 2000)."], "quench_ps": 13.8, "partly_crystallised": false, "density_g_cm3": 3.034, "optical_permittivity_zz": 2.284, "gap_ev": {"r2scan": 4.401, "hse06": 5.62, "dielectric_dependent_pbe0": 8.436, "dielectric_dependent_pbe0_with_vibrations": 8.103}, "cations": {"Ge": {"anions_around": 4.13, "median_bond_angstrom": 1.751}, "Si": {"anions_around": 4.067, "median_bond_angstrom": 1.625}}, "largest_force_left_ev_angstrom": 0.044, "structure_from_learned_potential": {"lattice_angstrom": [[12.197, 0.0, 0.0], [0.0, 12.197, 0.0], [0.0, 0.0, 12.197]], "sites_fractional": [["O", 0.5112, 0.7368, 0.3276], ["Ge", 0.2166, 0.9395, 0.5514], ["O", 0.8219, 0.1223, 0.1042], ["O", 0.6105, 0.2616, 0.82], ["Ge", 0.8659, 0.4759, 0.0461], ["O", 0.5497, 0.1469, 0.4122], ["O", 0.656, 0.2777, 0.1364], ["O", 0.1013, 0.0207, 0.5418], ["Si", 0.2999, 0.889, 0.7957], ["O", 0.0977, 0.4307, 0.0498], ["O", 0.2309, 0.0656, 0.0749], ["Ge", 0.6324, 0.7633, 0.082], ["O", 0.1212, 0.2299, 0.1882], ["Si", 0.2965, 0.0753, 0.3566], ["O", 0.7224, 0.481, 0.0507], ["O", 0.405, 0.0553, 0.2821], ["Ge", 0.0422, 0.8651, 0.1182], ["Si", 0.2606, 0.9444, 0.0297], ["O", 0.4505, 0.5415, 0.3849], ["Si", 0.9043, 0.6018, 0.524], ["O", 0.7484, 0.1244, 0.5231], ["O", 0.9433, 0.1138, 0.4332], ["O", 0.2699, 0.9495, 0.6825], ["O", 0.9265, 0.4997, 0.9164], ["O", 0.3779, 0.2987, 0.2032], ["Si", 0.8932, 0.361, 0.6059], ["O", 0.2867, 0.2081, 0.3774], ["O", 0.4106, 0.1771, 0.5984], ["Si", 0.7763, 0.0418, 0.6248], ["O", 0.3977, 0.1517, 0.8136], ["O", 0.9224, 0.5776, 0.1305], ["Si", 0.612, 0.8229, 0.3278], ["O", 0.9095, 0.0382, 0.6332], ["O", 0.8046, 0.3185, 0.6953], ["O", 0.1845, 0.035, 0.2988], ["O", 0.1883, 0.6597, 0.3202], ["O", 0.6379, 0.5115, 0.4521], ["Ge", 0.2749, 0.6459, 0.8662], ["Si", 0.9733, 0.0148, 0.5176], ["O", 0.6468, 0.8417, 0.1991], ["O", 0.6754, 0.6182, 0.2727], ["Ge", 0.3759, 0.338, 0.0654], ["Ge", 0.8038, 0.8295, 0.5115], ["O", 0.3725, 0.6072, 0.2128], ["Ge", 0.8905, 0.2184, 0.0223], ["Ge", 0.3536, 0.4737, 0.6822], ["O", 0.5391, 0.4663, 0.2039], ["O", 0.4337, 0.3456, 0.418], ["O", 0.1052, 0.3711, 0.8348], ["O", 0.6142, 0.0742, 0.2171], ["O", 0.5931, 0.8364, 0.9672], ["Ge", 0.4978, 0.2376, 0.5049], ["O", 0.8597, 0.3093, 0.4877], ["O", 0.3124, 0.0023, 0.4661], ["Si", 0.4015, 0.6024, 0.0807], ["Ge", 0.5121, 0.1875, 0.8935], ["O", 0.032, 0.6296, 0.5053], ["O", 0.7614, 0.7135, 0.051], ["O", 0.7325, 0.918, 0.6009], ["Ge", 0.1387, 0.3408, 0.699], ["Ge", 0.0696, 0.4818, 0.9171], ["O", 0.4309, 0.9016, 0.8193], ["Ge", 0.7207, 0.1667, 0.1967], ["Ge", 0.1318, 0.0866, 0.1768], ["O", 0.0308, 0.1992, 0.9919], ["O", 0.5286, 0.6571, 0.1009], ["O", 0.2158, 0.4495, 0.6435], ["O", 0.9752, 0.7937, 0.0099], ["O", 0.2569, 0.4289, 0.3266], ["O", 0.2584, 0.2856, 0.0028], ["O", 0.3913, 0.9228, 0.0468], ["O", 0.7186, 0.7949, 0.403], ["Si", 0.5183, 0.4581, 0.4843], ["Ge", 0.1572, 0.6798, 0.4617], ["O", 0.3372, 0.6785, 0.9931], ["O", 0.8932, 0.4941, 0.6019], ["O", 0.4533, 0.5113, 0.5886], ["O", 0.9592, 0.7902, 0.214], ["O", 0.0176, 0.3173, 0.63], ["Ge", 0.6678, 0.4156, 0.1679], ["O", 0.1404, 0.6006, 0.8856], ["Ge", 0.1253, 0.2893, 0.0555], ["Ge", 0.7438, 0.2263, 0.7848], ["O", 0.2337, 0.9404, 0.8993], ["Ge", 0.8942, 0.7157, 0.1051], ["O", 0.9245, 0.8988, 0.4704], ["Ge", 0.3001, 0.566, 0.351], ["O", 0.3853, 0.4788, 0.0366], ["O", 0.5782, 0.3454, 0.5472], ["O", 0.7537, 0.424, 0.2838], ["O", 0.2717, 0.5973, 0.4942], ["Si", 0.5327, 0.0527, 0.3196], ["O", 0.1751, 0.8091, 0.517], ["O", 0.3623, 0.5589, 0.7959], ["Si", 0.7315, 0.532, 0.3588], ["O", 0.0183, 0.005, 0.1453], ["O", 0.484, 0.2759, 0.0007], ["O", 0.842, 0.7079, 0.577], ["O", 0.8916, 0.3428, 0.0955], ["Si", 0.354, 0.2241, 0.7112], ["O", 0.5585, 0.0616, 0.9449], ["O", 0.7803, 0.1976, 0.3208], ["Ge", 0.5267, 0.6033, 0.2679], ["O", 0.8296, 0.2273, 0.8964], ["O", 0.2211, 0.2228, 0.6986], ["Ge", 0.4924, 0.9344, 0.9444], ["O", 0.8452, 0.5747, 0.4082], ["O", 0.2647, 0.7613, 0.7849], ["O", 0.7264, 0.0922, 0.7357], ["Si", 0.8326, 0.1882, 0.4399], ["O", 0.5639, 0.9373, 0.3742], ["O", 0.1851, 0.8556, 0.0972], ["Si", 0.3333, 0.3215, 0.3252], ["O", 0.3965, 0.3473, 0.7349]]}, "structure_after_r2scan": {"lattice_angstrom": [[12.11, -0.359, 0.055], [-0.359, 12.33, -0.011], [0.055, -0.011, 12.133]], "sites_fractional": [["O", 0.513, 0.7312, 0.3238], ["Ge", 0.2184, 0.9398, 0.5542], ["O", 0.8094, 0.1218, 0.095], ["O", 0.6048, 0.2573, 0.8096], ["Ge", 0.8631, 0.4683, 0.0397], ["O", 0.5486, 0.1413, 0.4202], ["O", 0.6446, 0.2713, 0.151], ["O", 0.1068, 0.02, 0.5477], ["Si", 0.3015, 0.8898, 0.799], ["O", 0.1008, 0.4266, 0.0512], ["O", 0.231, 0.0657, 0.0758], ["Ge", 0.632, 0.7717, 0.0826], ["O", 0.1184, 0.2261, 0.1866], ["Si", 0.295, 0.0751, 0.3568], ["O", 0.7189, 0.4675, 0.0419], ["O", 0.4036, 0.0552, 0.2818], ["Ge", 0.0343, 0.866, 0.1184], ["Si", 0.2581, 0.9449, 0.0342], ["O", 0.4566, 0.5364, 0.3852], ["Si", 0.9068, 0.6037, 0.5209], ["O", 0.7552, 0.1134, 0.519], ["O", 0.9552, 0.1174, 0.4363], ["O", 0.2717, 0.9479, 0.6856], ["O", 0.93, 0.4868, 0.911], ["O", 0.3713, 0.3042, 0.2015], ["Si", 0.8914, 0.3628, 0.6001], ["O", 0.2874, 0.2056, 0.3772], ["O", 0.4056, 0.1834, 0.6025], ["Si", 0.7792, 0.0382, 0.6264], ["O", 0.3858, 0.1555, 0.8182], ["O", 0.9165, 0.5778, 0.1187], ["Si", 0.6111, 0.8249, 0.3301], ["O", 0.9134, 0.0425, 0.6361], ["O", 0.7995, 0.3174, 0.6882], ["O", 0.1803, 0.0331, 0.2999], ["O", 0.1905, 0.6459, 0.3226], ["O", 0.6461, 0.5121, 0.4508], ["Ge", 0.2794, 0.647, 0.8661], ["Si", 0.9785, 0.0188, 0.5207], ["O", 0.6543, 0.8454, 0.2025], ["O", 0.6804, 0.6192, 0.2696], ["Ge", 0.3752, 0.3437, 0.0632], ["Ge", 0.805, 0.8284, 0.5151], ["O", 0.3735, 0.5984, 0.2148], ["Ge", 0.8851, 0.2194, 0.0172], ["Ge", 0.3592, 0.4746, 0.6854], ["O", 0.5385, 0.466, 0.1969], ["O", 0.4416, 0.3418, 0.4151], ["O", 0.1129, 0.3694, 0.8354], ["O", 0.6141, 0.0676, 0.2232], ["O", 0.5939, 0.8523, 0.9746], ["Ge", 0.4983, 0.2373, 0.5059], ["O", 0.8635, 0.3059, 0.4824], ["O", 0.3143, 0.0068, 0.4675], ["Si", 0.3997, 0.6039, 0.0815], ["Ge", 0.5043, 0.1935, 0.8949], ["O", 0.0382, 0.6296, 0.5133], ["O", 0.7527, 0.7134, 0.0448], ["O", 0.7366, 0.9117, 0.6087], ["Ge", 0.1387, 0.3412, 0.6972], ["Ge", 0.0735, 0.4756, 0.9178], ["O", 0.4332, 0.9092, 0.8239], ["Ge", 0.7192, 0.1651, 0.1977], ["Ge", 0.1305, 0.0854, 0.1779], ["O", 0.0246, 0.2, 0.9872], ["O", 0.5286, 0.6605, 0.1008], ["O", 0.2221, 0.4485, 0.64], ["O", 0.9704, 0.7961, 0.0053], ["O", 0.2589, 0.4234, 0.3418], ["O", 0.2578, 0.2841, 0.0002], ["O", 0.3881, 0.9245, 0.0533], ["O", 0.715, 0.8, 0.4074], ["Si", 0.5245, 0.4561, 0.4842], ["Ge", 0.1653, 0.6793, 0.4627], ["O", 0.3384, 0.6801, 0.9957], ["O", 0.8869, 0.4938, 0.594], ["O", 0.4606, 0.5078, 0.5891], ["O", 0.9479, 0.7859, 0.2112], ["O", 0.0148, 0.3261, 0.6296], ["Ge", 0.6638, 0.4108, 0.1656], ["O", 0.143, 0.598, 0.8866], ["Ge", 0.1241, 0.287, 0.054], ["Ge", 0.7392, 0.2251, 0.7802], ["O", 0.2335, 0.9364, 0.9031], ["Ge", 0.8862, 0.7125, 0.0976], ["O", 0.9256, 0.9036, 0.4718], ["Ge", 0.3046, 0.5624, 0.3568], ["O", 0.381, 0.4827, 0.0321], ["O", 0.5818, 0.3465, 0.5479], ["O", 0.754, 0.4281, 0.2782], ["O", 0.2829, 0.6083, 0.498], ["Si", 0.5293, 0.0483, 0.3254], ["O", 0.1769, 0.8127, 0.5073], ["O", 0.3677, 0.5663, 0.7942], ["Si", 0.7371, 0.5354, 0.353], ["O", 0.0126, 0.0034, 0.1451], ["O", 0.4858, 0.29, 0.9968], ["O", 0.8444, 0.7068, 0.5728], ["O", 0.8877, 0.3402, 0.0955], ["Si", 0.3475, 0.2278, 0.715], ["O", 0.5511, 0.0747, 0.9528], ["O", 0.7949, 0.1896, 0.3154], ["Ge", 0.5307, 0.5996, 0.2654], ["O", 0.8235, 0.2397, 0.893], ["O", 0.2142, 0.224, 0.696], ["Ge", 0.4916, 0.9424, 0.9516], ["O", 0.854, 0.5809, 0.4], ["O", 0.2683, 0.7613, 0.7864], ["O", 0.7257, 0.09, 0.7348], ["Si", 0.8419, 0.183, 0.4373], ["O", 0.555, 0.9324, 0.3765], ["O", 0.1783, 0.8577, 0.1041], ["Si", 0.3342, 0.3213, 0.3274], ["O", 0.3923, 0.3509, 0.7438]]}, "run_times": ["r²SCAN and HSE06 on the channel's crystal in our DFT code (8 atoms): 85 s on 16 vCPUs (Intel Xeon).", "melt, quench and vibrations of the glass with PET-MAD, 6 runs (114 atoms): 2,387 to 2,602 s each on 4 vCPUs (AMD EPYC).", "r²SCAN relaxation of the glass in our DFT code, 6 runs (114 atoms): 89 to 183 s each on 16 vCPUs (AMD EPYC).", "levels of the glass in our DFT code, once with HSE06 and twice with dielectric-dependent PBE0, 6 runs (114 atoms): 333 to 648 s each on 16 vCPUs (AMD EPYC, Intel Xeon).", "melt and quench of the insulator on the channel with PET-MAD, 10 runs (250 atoms): 552 to 1,402 s each on 16 vCPUs (AMD EPYC, Intel Xeon).", "r²SCAN relaxation of the stack in our DFT code, 10 runs (250 atoms): 183 to 665 s each on 16 vCPUs (AMD EPYC, Intel Xeon)."]}